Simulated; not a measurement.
{"material": "I4/mmm Y₂BiO₂(101) on P6₃/mmc Zr₃Al₃C₅(0001)", "family": "joints between two conductors", "design": {"substrate": "Zr3Al3C5", "film": "Y2BiO2", "fit": 1}, "method": "One abrupt interface between two stoichiometric slabs in vacuum, at 0 K, with the film strained to the substrate. Indices are on the axes of each space group's standard setting. Each crystal was relaxed beforehand in r²SCAN+rVV10 in VASP. The learned potential PET-MAD ranked its faces and endings, and with D3 chose the arrangement, and but for magnetic metals and some other magnets set the film's thinning and inner displacements and each slab's far face, which DFT holds as they are. r²SCAN+rVV10 in our DFT code (PAW, 480 eV, dipole correction) relaxed up to 6 Å on each side of the interface, and the same atoms of each slab alone, for up to three pairs of endings. The values are those of the pair with the highest work of separation less the cost of its two cuts, which is the potential's less what the bare slabs gain in DFT.", "check_against_measurements": {"summary": "The works were compared with published values for 30 pairs. The 6 pairs of solid elements, whose values rest on estimated surface energies, were 0.27 J/m² off (root mean square), but the 24 of a metal on a carbide, nitride or boride, mostly measured as liquid drops and then raised by 28% (the median by which the solid metals' calculated surface energies exceed their liquids' measured surface tensions), were 1.3 J/m² too high on average, and their differences hardly beat predicting none (1.15 against 1.26 J/m²). The work functions of 41 faces, nearly all of elements, were 0.31 eV off, and 0.11 eV too low on average. Works between other compounds, and the distance, are unchecked. About a fifth of the library was added after this comparison: most of its magnets, ordered alloys and semimetals, every crystal of over 24 atoms, and those with Pr, Nd or a noble gas.", "properties": {"work of separation": {"bar": "missed, with an error in a change of 1.18 J/m², against a bar of 0.45 and 1.44 for predicting no change", "least_change_taken_as_resolved": "1.45 J/m²"}, "contact potential": {"bar": "missed, with an error in a change of 0.41 eV, against a bar of 0.30 and 0.82 for predicting no change", "least_change_taken_as_resolved": "0.45 eV"}}}, "warnings": ["Nothing tests how far the two crystals would react in time, or whether this interface could be grown. Other faces, endings or oxygen contents can give very different values."], "caution": "Some of these results are doubtful; see the notes after them.", "substrate": {"formula": "Zr3Al3C5", "space_group": "P6_3/mmc", "lattice_lengths_A": [3.344, 3.344, 27.586], "face": "(0001)", "cells_in_the_ending": 1, "outer_planes_before_relaxing": "Al, C at 0.7 Å, Zr at 2.3 Å", "on_the_relaxed_bare_face": "each element's outermost atom lies at a depth of 0.0 Å for Al, 0.5 Å for C and 2.2 Å for Zr", "bare_work_function_eV": 2.79}, "film": {"formula": "Y2BiO2", "space_group": "I4/mmm", "lattice_lengths_A": [3.855, 3.855, 13.401], "face": "(101)", "cells_in_the_ending": 1, "outer_planes_before_relaxing": "Bi, O at 0.9 Å, Y at 1.2 Å, Y at 2.5 Å", "on_the_relaxed_bare_face": "each element's outermost atom lies at a depth of 0.0 Å for Bi, 0.2 Å for O and 0.3 Å for Y", "note": "The lattice lengths are the unstrained crystal's, and the bare levels the strained film's.", "bare_work_function_eV": 3.68}, "fit": "3 cells of Y₂BiO₂(101) on 8 of Zr₃Al₃C₅(0001), with [13-1] along [5-4-10], in 77.5 Å² and 148 atoms; the film is strained by +0.2% and −4.1% in the plane and +1.1% along its normal", "values": {"work_of_separation_J_per_m2": 1.52, "shortest_distance_across_A": 1.83, "contact_potential_eV": 0.89}, "standard_errors": {}, "definitions": {"work_of_separation_J_per_m2": "The energy to part the interface into two relaxed slabs, with the film still strained.", "shortest_distance_across_A": "The shortest distance between an atom of the substrate and one of the film.", "contact_potential_eV": "The film's work function less the substrate's, on the bare faces that join."}, "search": ["the learned potential PET-MAD, with D3's dispersion, relaxed 48 placings of 6 pairs of endings, and has a work of separation of 1.50 J/m² for this one", "Zr₃Al₃C₅ ends, before relaxing and in one cell of its face, in Al, C at 0.7 Å, Zr at 2.3 Å", "Y₂BiO₂ ends, before relaxing and in one cell of its face, in Bi, O at 0.9 Å, Y at 1.2 Å, Y at 2.5 Å"], "other_endings": ["in the same DFT with Y₂BiO₂ ending in Y, O at 0.3 Å, Bi at 1.2 Å, O at 2.2 Å, which ranks 0.11 J/m² behind: contact potential −0.26 eV and work of separation 1.52 J/m², with a bare work function of 2.54 eV for Y₂BiO₂ and O–Al nearest across (its joined cell's furthest atom, of O, moved 0.93 Å)", "in the same DFT with Y₂BiO₂ ending in O, Y at 0.3 Å, Y at 1.5 Å, O at 1.9 Å, which ranks 0.12 J/m² behind: contact potential −0.56 eV and work of separation 1.42 J/m², with a bare work function of 2.23 eV for Y₂BiO₂ and O–Al nearest across (its joined cell's furthest atom, of O, moved 0.69 Å)"], "bonding": "shortest distance across 1.83 Å (O–Al, the film's atom first); contacts within 1.17 times their covalent radii and 0.7 Å of both atoms' shortest: O–Al 1.3 per nm² at 1.83 Å, Bi–Al 9.0 per nm² at 2.75–3.14 Å, Y–C 1.3 per nm² at 3.09 Å, Y–Al 3.9 per nm² at 3.15–3.51 Å", "structure": {"cell_A": [[-1.672, 8.689, 0.0], [-8.361, -2.896, 0.0], [0.0, 0.0, 43.2]], "symbols": "Al C Al C Zr C Zr C Zr C Al Al C Al C Zr C Zr C Zr C Al Al C Al C Zr C Zr C Zr C Al Al C Al C Zr C Zr C Zr C Al Al C Al C Zr C Zr C Zr C Al Al C Al C Zr C Zr C Zr C Al Al C Al C Zr C Zr C Zr C Al Al C Al C Zr C Zr C Zr C Al O Y Y O Bi O Y Y O Bi O Y Y O Bi O Y Y O Bi O Y Y O Bi O Y Y O Bi O Y Y O Bi O Y Y O Bi O Y Y O Bi O Y Y O Bi O Y Y O Bi O Y Y O Bi", "substrate_atoms": 88, "positions_from_the_learned_potential_A": [[-6.69, -0.0, 7.58], [-5.02, 0.96, 7.78], [-5.01, 0.97, 9.75], [-6.69, 0.0, 10.63], [-6.69, 1.93, 12.05], [-5.02, 0.97, 13.3], [-6.68, -0.0, 14.71], [-6.68, 1.92, 16.1], [-5.01, 0.97, 17.38], [-6.68, 0.07, 19.26], [-6.69, 2.08, 19.57], [-8.36, 2.89, 7.58], [-6.69, 3.86, 7.78], [-6.69, 3.86, 9.75], [-8.36, 2.9, 10.63], [-8.36, 4.83, 12.05], [-6.69, 3.86, 13.3], [-8.36, 2.9, 14.69], [-8.36, 4.84, 16.07], [-6.67, 3.87, 17.32], [-8.42, 2.9, 18.89], [-8.35, 4.81, 19.63], [-3.35, -0.0, 7.58], [-1.68, 0.96, 7.78], [-1.67, 0.97, 9.75], [-3.34, 0.0, 10.63], [-3.34, 1.93, 12.05], [-1.67, 0.97, 13.3], [-3.34, -0.0, 14.71], [-3.36, 1.92, 16.1], [-1.65, 0.96, 17.35], [-3.33, -0.05, 19.02], [-3.35, 1.92, 19.63], [-5.02, 2.89, 7.58], [-3.35, 3.86, 7.78], [-3.34, 3.86, 9.75], [-5.02, 2.9, 10.63], [-5.02, 4.83, 12.05], [-3.34, 3.86, 13.3], [-5.02, 2.89, 14.7], [-5.02, 4.84, 16.08], [-3.37, 3.84, 17.33], [-4.99, 2.9, 18.79], [-5.05, 4.79, 19.61], [-6.69, 5.79, 7.58], [-5.02, 6.76, 7.78], [-5.01, 6.76, 9.75], [-6.69, 5.79, 10.63], [-5.02, -0.97, 12.05], [-5.02, 6.76, 13.3], [-6.69, 5.8, 14.7], [-5.01, -0.96, 16.11], [-5.05, 6.77, 17.38], [-6.71, 5.8, 18.89], [-5.01, -1.04, 19.82], [-1.68, 8.69, 7.58], [-6.69, -1.93, 7.78], [-6.69, -1.93, 9.75], [-8.36, -2.9, 10.63], [-8.36, -0.97, 12.05], [-6.69, -1.93, 13.3], [-8.36, -2.89, 14.69], [-8.36, -0.96, 16.1], [-6.68, -1.96, 17.37], [-8.33, -2.88, 18.76], [-8.39, -0.96, 19.63], [-1.68, 2.89, 7.58], [-8.36, 0.96, 7.78], [-8.36, 0.97, 9.75], [-1.67, 2.9, 10.63], [-1.67, 4.83, 12.05], [-8.36, 0.97, 13.3], [-1.67, 2.89, 14.7], [-1.66, 4.82, 16.08], [-8.38, 0.98, 17.33], [-1.67, 2.89, 18.95], [-1.69, 4.8, 19.52], [-3.35, 5.79, 7.58], [-1.68, 6.76, 7.78], [-1.67, 6.76, 9.75], [-3.34, 5.79, 10.63], [-3.34, 7.72, 12.05], [-1.67, 6.76, 13.3], [-3.35, 5.8, 14.7], [-3.36, 7.72, 16.09], [-1.66, 6.77, 17.32], [-3.35, 5.78, 19.03], [-3.27, 7.74, 19.57], [-1.9, 8.54, 35.62], [-2.37, 0.01, 35.18], [-6.15, 5.05, 33.93], [-4.98, 3.21, 33.68], [-3.2, 6.29, 32.99], [-6.4, 4.61, 31.82], [-1.91, 0.8, 31.44], [-5.6, 6.01, 30.23], [-4.45, 4.13, 29.95], [-2.64, 7.25, 29.01], [-5.85, 5.55, 28.07], [-4.7, 3.66, 27.79], [-5.1, 6.9, 26.49], [-3.93, 5.06, 26.22], [-2.18, 8.12, 25.24], [-5.45, 6.46, 24.26], [-4.17, 4.62, 24.08], [-4.68, 7.61, 22.62], [-3.37, 5.91, 22.5], [-0.14, 0.18, 21.85], [-3.57, 1.78, 35.62], [-5.71, 1.94, 35.18], [-7.82, -1.71, 33.93], [-8.33, 5.14, 33.68], [-4.87, -0.47, 32.99], [-8.07, -2.15, 31.82], [-5.26, 2.73, 31.44], [-7.27, -0.75, 30.23], [-7.79, 6.06, 29.95], [-4.31, 0.49, 29.01], [-7.52, -1.21, 28.07], [-8.05, 5.59, 27.79], [-6.76, 0.08, 26.42], [-5.64, -1.81, 26.16], [-3.88, 1.32, 25.5], [-6.97, -0.46, 24.13], [-7.61, 6.28, 24.09], [-6.52, 0.49, 22.23], [-5.04, -1.16, 21.67], [-3.66, 2.06, 22.38], [-6.92, 3.72, 35.62], [-9.06, 3.87, 35.18], [-2.8, 3.12, 33.93], [-1.64, 1.28, 33.68], [-8.21, 1.46, 32.99], [-3.06, 2.68, 31.82], [-8.6, 4.66, 31.44], [-2.25, 4.08, 30.23], [-1.1, 2.2, 29.95], [-7.66, 2.42, 29.01], [-2.51, 3.61, 28.07], [-1.36, 1.73, 27.79], [-1.71, 4.98, 26.54], [-8.93, 0.16, 26.17], [-7.11, 3.21, 25.25], [-1.99, 4.49, 24.39], [-0.9, 2.61, 24.04], [-1.23, 5.77, 22.84], [-8.63, 0.99, 22.33], [-6.49, 3.81, 21.9]], "relaxed_positions_A": [[-6.69, -0.0, 7.58], [-5.02, 0.96, 7.78], [-5.01, 0.97, 9.75], [-6.69, 0.0, 10.63], [-6.69, 1.93, 12.05], [-5.02, 0.97, 13.3], [-6.68, -0.0, 14.71], [-6.68, 1.92, 16.09], [-5.0, 0.98, 17.38], [-6.67, 0.05, 19.22], [-6.69, 2.06, 19.58], [-8.36, 2.89, 7.58], [-6.69, 3.86, 7.78], [-6.69, 3.86, 9.75], [-8.36, 2.9, 10.63], [-8.36, 4.83, 12.05], [-6.69, 3.86, 13.3], [-8.36, 2.89, 14.69], [-8.36, 4.84, 16.07], [-6.67, 3.87, 17.32], [-8.41, 2.9, 18.89], [-8.35, 4.82, 19.63], [-3.35, -0.0, 7.58], [-1.68, 0.96, 7.78], [-1.67, 0.97, 9.75], [-3.34, 0.0, 10.63], [-3.34, 1.93, 12.05], [-1.67, 0.97, 13.3], [-3.34, -0.0, 14.7], [-3.35, 1.92, 16.08], [-1.65, 0.96, 17.34], [-3.33, -0.03, 18.95], [-3.34, 1.92, 19.61], [-5.02, 2.89, 7.58], [-3.35, 3.86, 7.78], [-3.34, 3.86, 9.75], [-5.02, 2.9, 10.63], [-5.02, 4.83, 12.05], [-3.34, 3.86, 13.3], [-5.01, 2.89, 14.68], [-5.01, 4.83, 16.08], [-3.36, 3.84, 17.33], [-4.99, 2.9, 18.79], [-5.04, 4.79, 19.62], [-6.69, 5.79, 7.58], [-5.02, 6.76, 7.78], [-5.01, 6.76, 9.75], [-6.69, 5.79, 10.63], [-5.02, -0.97, 12.05], [-5.02, 6.76, 13.3], [-6.68, 5.79, 14.69], [-5.0, -0.96, 16.09], [-5.04, 6.77, 17.37], [-6.69, 5.79, 18.87], [-4.99, -1.04, 19.8], [-1.68, 8.69, 7.58], [-6.69, -1.93, 7.78], [-6.69, -1.93, 9.75], [-8.36, -2.9, 10.63], [-8.36, -0.97, 12.05], [-6.69, -1.93, 13.3], [-8.35, -2.9, 14.68], [-8.35, -0.95, 16.09], [-6.68, -1.96, 17.36], [-8.32, -2.89, 18.74], [-8.38, -0.96, 19.62], [-1.68, 2.89, 7.58], [-8.36, 0.96, 7.78], [-8.36, 0.97, 9.75], [-1.67, 2.9, 10.63], [-1.67, 4.83, 12.05], [-8.36, 0.97, 13.3], [-1.67, 2.89, 14.69], [-1.65, 4.82, 16.07], [-8.37, 0.98, 17.32], [-1.67, 2.89, 18.9], [-1.68, 4.79, 19.52], [-3.35, 5.79, 7.58], [-1.68, 6.76, 7.78], [-1.67, 6.76, 9.75], [-3.34, 5.79, 10.63], [-3.34, 7.72, 12.05], [-1.67, 6.76, 13.3], [-3.34, 5.79, 14.7], [-3.35, 7.72, 16.08], [-1.66, 6.78, 17.32], [-3.34, 5.78, 19.01], [-3.28, 7.74, 19.57], [-1.9, 8.5, 35.69], [-2.37, -0.03, 35.24], [-6.15, 5.01, 33.99], [-4.98, 3.17, 33.75], [-3.2, 6.25, 33.05], [-6.4, 4.57, 31.88], [-1.91, 0.76, 31.5], [-5.59, 5.97, 30.29], [-4.44, 4.09, 30.01], [-2.64, 7.21, 29.07], [-5.85, 5.51, 28.14], [-4.7, 3.62, 27.85], [-5.1, 6.84, 26.54], [-3.93, 5.0, 26.28], [-2.21, 8.07, 25.34], [-5.48, 6.38, 24.3], [-4.16, 4.54, 24.14], [-4.68, 7.53, 22.68], [-3.37, 5.85, 22.55], [-0.18, 0.18, 21.84], [-3.57, 1.75, 35.69], [-5.71, 1.9, 35.24], [-7.82, -1.75, 33.99], [-8.32, 5.1, 33.75], [-4.87, -0.5, 33.05], [-8.07, -2.19, 31.88], [-5.25, 2.69, 31.5], [-7.27, -0.78, 30.29], [-7.79, 6.02, 30.01], [-4.31, 0.45, 29.07], [-7.52, -1.25, 28.14], [-8.05, 5.55, 27.85], [-6.76, 0.04, 26.48], [-5.65, -1.86, 26.22], [-3.86, 1.27, 25.57], [-6.96, -0.53, 24.17], [-7.65, 6.18, 24.18], [-6.5, 0.45, 22.28], [-4.99, -1.16, 21.63], [-3.57, 2.01, 22.35], [-6.92, 3.68, 35.69], [-9.06, 3.83, 35.24], [-2.8, 3.08, 33.99], [-1.64, 1.24, 33.75], [-8.21, 1.43, 33.05], [-3.05, 2.64, 31.88], [-8.6, 4.62, 31.5], [-2.25, 4.04, 30.29], [-1.1, 2.16, 30.01], [-7.65, 2.38, 29.07], [-2.51, 3.58, 28.14], [-1.36, 1.69, 27.85], [-1.71, 4.93, 26.6], [-8.92, 0.12, 26.24], [-7.13, 3.17, 25.4], [-1.97, 4.46, 24.45], [-0.89, 2.58, 24.11], [-1.23, 5.72, 22.87], [-8.59, 0.97, 22.39], [-6.45, 3.78, 21.9]], "largest_force_eV_per_A": 0.026}, "notes_on_the_results": {"warnings": ["Zr₃Al₃C₅ has few states at its Fermi level, which its faces, strain or doping can therefore move, and it's calculated without spin–orbit coupling."]}, "run_times": ["structure search with the learned potential PET-MAD and D3 (148 atoms): 348 s on 16 vCPUs (Intel Xeon).", "r²SCAN+rVV10 relaxation of a slab in our DFT code, 7 runs (60 to 148 atoms): 76 to 297 s each on 16 vCPUs (AMD EPYC).", "r²SCAN+rVV10 single point of a slab in our DFT code, 3 runs (148 atoms): 238 to 750 s each on 60 vCPUs (AMD EPYC, Intel Xeon).", "r²SCAN+rVV10 single point of a slab in our DFT code, 5 runs (60 to 88 atoms): 114 to 204 s each on 16 vCPUs (AMD EPYC)."]}